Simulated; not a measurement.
{"formula": "Mn2GeSe4", "space_group": "Pnma", "property": "orbital make-up of the electronic states", "method": {"name": "r²SCAN, with Löwdin's projections of the states", "program": "our DFT code", "known_error": "In our tests on 61 crystals, our DFT code and VASP agreed within 0.05 eV on a centre and 1 point on a share nine times in ten, but another choice of orbitals often changes a share by 10 to 60% of itself, and typically moves a centre by 0.1 eV, or by 0.3 for an early metal's d and 0.7 for a metal's p."}, "notes": ["Our DFT code projects the states on free atoms' orbitals, made orthogonal by Löwdin's method, and our own script averages over energy, so counts and shares are approximate.", "A shell's centre is the mean energy of the middle 80% of its filled states, over all its element's atoms, and its marks are the means around their 10% and 90% points. Its count includes its share of the bonds, so a formally empty shell has one too.", "Energies are from the valence-band top, and states are counted down to −12 eV, or −17 for Ge 4s, Ge 4p and Se 4p. A shell may have gaps between its marks, so its centre is a mean and needn't be a level. Weight in a distant band can pull a mark far out, and the centre too.", "The shares of the highest filled and the lowest empty state are means over any states that are degenerate with them. Those within 0.3 eV can differ, since a flatter band nearby can outweigh that state.", "The rest of the states lies in shells that aren't named, such as most elements' outer s, or in no orbital, as between the atoms. Most metals' empty p shells aren't projected on, so their neighbours' counts and shares take in part of that weight.", "These states are calculated without spin–orbit coupling, which would split Se 4p.", "The remaining notes are on the crystal's structure and ground state.", "A non-collinear magnetic order, of which none was calculated, may be lower.", "r²SCAN can choose the wrong magnetic order, or give one to a crystal that really has none."], "caution": "The crystal's structure or ground state is in some doubt; see the notes after the results.", "values": {"filled_shells": {"Mn 3d": {"electrons_per_atom": 5.3, "centre_eV": -3.25, "lower_mark_eV": -4.4, "upper_mark_eV": -1.4}, "Ge 4s": {"electrons_per_atom": 1.3, "centre_eV": -10.31, "lower_mark_eV": -14.8, "upper_mark_eV": -7.2}, "Ge 4p": {"electrons_per_atom": 2.2, "centre_eV": null, "lower_mark_eV": null, "upper_mark_eV": -2.8}, "Se 4p": {"electrons_per_atom": 4.7, "centre_eV": -3.21, "lower_mark_eV": -5.7, "upper_mark_eV": -1.1}}, "shares_within_0.3_eV_of_the_valence_band_top_percent": {"Se 4p": 73, "Mn 3d": 24, "Ge 4p": 1, "the rest": 2}, "shares_within_0.3_eV_of_the_conduction_band_bottom_percent": {"Se 4p": 39, "Mn 3d": 27, "Ge 4s": 22, "Ge 4p": 2, "the rest": 10}, "shares_of_the_highest_filled_state_percent": {"Se 4p": 76, "Mn 3d": 23, "the rest": 1}, "shares_of_the_lowest_empty_state_percent": {"Se 4p": 42, "Ge 4s": 26, "Mn 3d": 21, "Ge 4p": 1, "the rest": 11}}, "structure": {"cell": {"a": 13.373, "b": 7.771, "c": 6.324}, "sites": [["Mn", "4a", 0, 0, 0], ["Mn", "4c", 0.2309, 0.25, 0.4962], ["Ge", "4c", 0.4119, 0.25, 0.9121], ["Se", "4c", 0.0732, 0.25, 0.7472], ["Se", "4c", 0.4074, 0.25, 0.2823], ["Se", "8d", 0.1686, 0.5128, 0.2458]], "relaxed_in": "r²SCAN", "starting_structure": "a measured one from the Crystallography Open Database"}, "ground_state": {"method": "r²SCAN", "program": "our DFT code", "energy_above_hull_meV_per_atom": 6, "magnetic_order": "antiferromagnetic"}, "notes_on_the_results": {"notes": ["Part of Ge 4p lies far down, among the s bands, which pull its lower mark down to −13.5 eV, and can pull its centre too, which comes out at −6.51 eV, so neither is given as a value.", "The remaining notes are on the crystal's structure and ground state.", "Without a U, the gap in r²SCAN of a compound with moments on an open d shell can be several times too narrow."]}, "run_times": {"this_property": ["Our DFT code, r²SCAN single point with density of states (28 atoms, 60 k-points, 315-point k-mesh for the density of states, spin-polarised): 5.9 min on 16 vCPUs (AMD EPYC)."]}}